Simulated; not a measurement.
{"formula": "Sr4P2O", "space_group": "Cmce", "property": "Bader charges", "method": {"name": "r²SCAN+rVV10, with Bader's analysis of the density", "program": "our DFT code", "known_error": "In our tests on over 100 crystals, our DFT code's and VASP's mean charges of an element differed by 0.01 e in the median, and by about 0.3 e at most, in perchlorates, where our DFT code's match a calculation with all the electrons."}, "notes": ["A Bader charge is not an oxidation state: in a salt it's usually smaller, and in an alloy it also counts how the atoms share the space.", "Our own script averages the atoms' charges, and gives any maximum of the density on a bond between two like atoms of a non-metal or metalloid to those atoms.", "The remaining notes are on the crystal's structure and ground state.", "The gap in r²SCAN+rVV10 is typically 20 to 30% too narrow, by our tests."], "structure": {"cell": {"a": 6.746, "b": 15.853, "c": 6.839}, "sites": [["Sr", "8e", 0.25, 0.0085, 0.25], ["Sr", "8f", 0, 0.1749, 0.9674], ["P", "8f", 0, 0.1351, 0.5099], ["O", "4a", 0, 0, 0]], "relaxed_in": "r²SCAN+rVV10", "starting_structure": "a calculated one from the Alexandria database"}, "values": {"mean_charges_e": {"Sr": 1.43, "P": -2.09, "O": -1.53}, "mean_basin_volumes_Å3": {"Sr": 19.7, "P": 44.3, "O": 15.5}}, "ground_state": {"method": "r²SCAN+rVV10", "program": "our DFT code", "energy_above_hull_meV_per_atom": 0, "magnetic_order": "none"}, "run_times": {"this_property": ["Our DFT code, r²SCAN+rVV10 single point with Bader charges (14 atoms, 120 k-points): 30 s on 4 vCPUs (AMD EPYC)."]}}